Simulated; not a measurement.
{"formula": "Ca2YSnN", "space_group": "P4/mmm", "property": "Mössbauer parameters", "of": {"nucleus": "119Sn"}, "method": {"name": "r²SCAN", "program": "dft", "known_error": "In our tests its isomer shifts missed 27 measured ones by 0.12 mm/s on average, and its splittings were typically a quarter off, and too large for tin(II)."}, "notes": ["The parameters are for atoms at rest. Velocities are for the γ ray of 23.87 keV. The splitting has the sign of eQVzz, for the excited level's tabulated quadrupole moment Q of −132 mb (Stone, IAEA, INDC(NDS)-0833, 2021).", "The isomer shift is against CaSnO₃ or SnO₂, from the density at the nucleus by a straight line that is fitted to the measured shifts of 27 sites. How well it ranks similar crystals hasn't been tested.", "Spin–orbit coupling is left out, which can move the gradients at and beside Sn. In our tests it moved some heavy elements' by next to nothing, and Bi's in Bi₂Se₃ by over half."], "values": {"sites": {"Sn": {"isomer_shift_mm_per_s": 1.67, "quadrupole_splitting_mm_per_s": 0.5, "Vzz_1e21_V_per_m2": -6.04, "asymmetry": 0, "Vzz_axis": "along c"}}}, "structure": {"cell": {"a": 4.84, "c": 4.815}, "sites": [["Ca", "2e", 0, 0.5, 0.5], ["Y", "1a", 0, 0, 0], ["Sn", "1c", 0.5, 0.5, 0], ["N", "1b", 0, 0, 0.5]], "relaxed_in": "r²SCAN", "starting_structure": "a calculated one from the Alexandria database"}, "ground_state": {"method": "r²SCAN", "program": "dft", "energy_above_hull_meV_per_atom": 64, "magnetic_order": "none"}, "notes_on_the_results": {"notes": ["By Löwdin's projections, Sn's valence shell holds 1.38 s and 3.52 p electrons, of which the p orbital along the axis of Vzz holds 1.23 electrons, and the two across it 1.15 each on average. These counts move charge from anions to cations, so they compare only between sites with like neighbours, and to about 0.03 electron. In our tests an imbalance of under 0.2 electron followed the gradient poorly. In a few test crystals an s electron was worth about +3.6 mm/s of shift, and a p electron −0.4."]}, "run_times": {"this_property": ["r²SCAN single point with electric field gradients, 2 runs (5 atoms): 12 s (1,694 k-points) and 22 s (3,528 k-points) on 4 vCPUs (AMD EPYC).", "r²SCAN single point (5 atoms, 700 k-points): 10 s on 4 vCPUs (AMD EPYC).", "Together these used 2.9 vCPU-minutes."]}}